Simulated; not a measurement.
{"formula": "NbFe2", "space_group": "P6_3/mmc", "property": "the formation energy and the cohesive energy", "method": {"name": "the RPA on formation and cohesion, starting from the crystal as relaxed in r²SCAN", "program": "VASP 6.6.1", "as_run": ["VASP calculated the energy by the RPA, with exact exchange, on r²SCAN's orbitals, for the structure that r²SCAN relaxed, and moved no atom."], "by_quantity": ["formation energy, cohesive energy: RPA"], "in_general": "Exact exchange plus correlation in the random-phase approximation (RPA), on r²SCAN's orbitals, for the relaxed crystal, its elements and most free atoms, without vibrations. It takes metals and magnets. In our tests it missed 41 measured formation enthalpies by 0.05 eV per atom on average, and r²SCAN by 0.07. Twelve light insulators' cohesive energies were 0.1 to 0.4 eV per atom below the measurements in Goldzak et al. (2022). VASP gives the exchange and correlation energies. In a second check, our DFT code repeats them for the crystal and most elements, but no free atom. Our own scripts combine and extrapolate runs with several cutoffs, k-meshes, boxes and frozen cores.", "caveats": ["In our two tests on magnetic alloys the RPA was no surer than r²SCAN: both came within 0.02 eV per atom of CoPt's measured formation enthalpy, and bound FePt about 0.1 too strongly.", "The error is judged from the changes with the k-mesh and from tests against a second program. The cohesive energy's error also has an allowance for the free atoms, which is largest, and partly a guess, for an open d shell. Both errors leave out the RPA's own error.", "The RPA's orbitals, r²SCAN's and not PBEsol's, were chosen here partly because they matched measured energies and volumes slightly better, in tests that may have included this crystal."]}, "notes": ["VASP calculated the energy by the RPA, with exact exchange, on r²SCAN's orbitals, for the structure that r²SCAN relaxed, and moved no atom.", "In our two tests on magnetic alloys the RPA was no surer than r²SCAN: both came within 0.02 eV per atom of CoPt's measured formation enthalpy, and bound FePt about 0.1 too strongly.", "The energy of NbFe₂ is raised by an estimated 0.02 eV per atom, in step with its pure elements' when their magnetism is taken from PBEsol's orbitals, which give truer moments.", "Each code has its own such shift, which cancels in a formation energy as far as the atoms keep their elements' moments.", "The error is judged from the changes with the k-mesh and from tests against a second program. The cohesive energy's error also has an allowance for the free atoms, which is largest, and partly a guess, for an open d shell. Both errors leave out the RPA's own error. The calculations went as far as 32 k-points for NbFe₂, with reduced cutoffs on the finest mesh."], "structure": {"cell": {"a": 4.889, "c": 7.955}, "sites": [["Nb", "4f", "1/3", "2/3", 0.0569], ["Fe", "2a", 0, 0, 0], ["Fe", "6h", 0.8311, 0.6622, 0.25]], "relaxed_in": "r²SCAN", "starting_structure": "a calculated one from the Materials Project"}, "values": {"formation_energy_by_the_RPA_in_eV_per_atom": -0.11, "cohesive_energy_by_the_RPA_in_eV_per_atom": 5.25}, "notes_on_the_results": {"notes": ["Formation energy by the RPA: −0.11 ± 0.06 eV per atom, from bcc Nb (space group Im-3m) and ferromagnetic bcc Fe (space group Im-3m), whose energies were found beforehand. r²SCAN makes the moments of metallic Fe too large, so the magnetic part of its energy is the RPA's on PBEsol's orbitals, which in VASP raises the metal's energy by 0.03 eV for each Fe atom. Solid Nb and Fe are as r²SCAN+rVV10 relaxed them.", "r²SCAN itself gives a formation energy of −0.024 eV per atom.", "Cohesive energy by the RPA: 5.25 ± 0.42 eV per atom, from free atoms, without zero-point motion. For comparison, it gives 7.0 ± 0.3 for bcc Nb and 4.2 ± 0.6 for ferromagnetic bcc Fe, in eV per atom.", "r²SCAN itself gives a cohesive energy of 5.28 eV per atom.", "NbFe₂ was run with spin, in the magnetic order that it was relaxed in, and r²SCAN's orbitals give it up to 2.6 μB on an atom."], "on_the_method": {"uncertainty_of_the_calculation": {"formation energy": "0.06 eV per atom", "cohesive energy": "0.42 eV per atom"}}}, "run_times": {"this_calculation": ["Choice of k-meshes: 1 s on 4 vCPUs (AMD EPYC).", "VASP, r²SCAN ground state, 2 runs (12 atoms, spin-polarised): 2.9 min (2×2×2 k-mesh) and 43 min (12×12×12 k-mesh) on 16 vCPUs.", "VASP, RPA@r²SCAN total energy with its ground state (12 atoms, 2×2×2 k-mesh, 460 eV cutoff, all bands, 307 eV response cutoff, spin-polarised): 2.7 h on 32 vCPUs (AMD EPYC).", "VASP, RPA@r²SCAN total energy at reduced cutoffs with its ground state, 3 runs (12 atoms, 380 eV cutoff, bands to 220 eV, 150 eV response cutoff, spin-polarised): from 7.7 min (2×2×2 k-mesh) to 61 min (32 k-points) on 32 vCPUs, summing to 1.7 h.", "Together these used 155 vCPU-hours."]}}